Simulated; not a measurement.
{"formula": "Y2Cu3AuGe4", "space_group": "P-4m2", "property": "Mössbauer parameters", "of": {"nucleus": "197Au"}, "method": {"name": "r²SCAN", "program": "dft", "known_error": "Those of linear gold(I) were 11 to 38% too small, and those of square-planar gold(III) up to 1.9 mm/s off, most of all where the measured one is near zero."}, "notes": ["Spin–orbit coupling is left out, which can move the gradients at and beside Au. In our tests it moved some heavy elements' by next to nothing, and Bi's in Bi₂Se₃ by over half."], "values": {"sites": {"Au": {"isomer_shift_mm_per_s": null, "quadrupole_splitting_mm_per_s": -0.51, "Vzz_1e21_V_per_m2": -4.85, "asymmetry": 0, "Vzz_axis": "along c"}}}, "structure": {"cell": {"a": 4.137, "c": 10.229}, "sites": [["Y", "2g", 0, 0.5, 0.2523], ["Cu", "1a", 0, 0, 0], ["Cu", "2g", 0, 0.5, 0.6287], ["Au", "1b", 0.5, 0.5, 0], ["Ge", "1c", 0.5, 0.5, 0.5], ["Ge", "1d", 0, 0, 0.5], ["Ge", "2g", 0, 0.5, 0.8562]], "relaxed_in": "r²SCAN", "starting_structure": "a calculated one from the Alexandria database"}, "ground_state": {"method": "r²SCAN", "program": "dft", "energy_above_hull_meV_per_atom": 60, "magnetic_order": "none"}, "notes_on_the_results": {"notes": ["The parameters are for atoms at rest. Velocities are for the γ ray of 77.3 keV. The splitting has the sign of eQVzz, for the ground level's tabulated quadrupole moment Q of +547 mb (Stone, IAEA, INDC(NDS)-0833, 2021).", "At Au the isomer shift comes out as +2.44 mm/s.", "By Löwdin's projections in the DFT code, Au's d orbitals hold 9.57 electrons, and dxy + dx²−y² − (dxz + dyz)/2 − dz² is +0.04, with z along the axis of Vzz. These counts move charge from anions to cations, so they compare only between sites with like neighbours, and to about 0.03 electron. A positive imbalance makes Vzz more positive, but uneven p orbitals, which aren't counted, often outweigh it.", "The isomer shift is against a source in Pt, from the density at the nucleus by a straight line that is fitted to the measured shifts of 12 sites. It misses those by nearly a fifth of their range, so the shift isn't given as a value."]}, "run_times": {"this_property": ["r²SCAN single point with electric field gradients (10 atoms, 2,250 k-points): 96 s on 4 vCPUs (Intel Xeon).", "r²SCAN single point with electric field gradients on a coarser k-mesh as a check (10 atoms, 1,024 k-points): 46 s on 4 vCPUs (Intel Xeon).", "r²SCAN single point (10 atoms, 486 k-points): 32 s on 4 vCPUs (AMD EPYC).", "Together these used 12 vCPU-minutes."]}}